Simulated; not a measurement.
{"formula": "ScGaO3", "space_group": "P6_3cm", "property": "second-order optical susceptibility", "method": {"name": "r²SCAN perturbation theory to third order, for the electrons at low frequency with the ions held", "program": "The DFT code, with our own scripts for the figures over directions", "known_error": "In our tests on 17 crystals with gaps over 1.5 eV in r²SCAN, a main entry was typically 15% from the one measured with infrared light and at worst 3 times it, in NaNO₂, and small entries were far rougher."}, "notes": ["The response has local fields but no excitons, and keeps r²SCAN's own gap, which is about 4.0 eV on its k-mesh, though a mesh can miss the band edges.", "d is half of χ⁽²⁾, in Voigt's notation with x along a and z along c. Symmetry, and Kleinman's at low frequency, gives the entries that aren't listed, and all change sign in the inverted crystal.", "A powder's d is Kurtz and Perry's root mean square over orientations, which ignores phase matching. The largest d is a size, without its sign.", "Miller's ratio is the powder's d over the cube of the mean linear susceptibility.", "The remaining notes are on the crystal's structure and ground state.", "The gap in r²SCAN is typically 20 to 30% too narrow, by our tests."], "values": {"powder_d_pm_per_V": 0.65, "largest_d_with_pump_and_harmonic_polarised_alike_pm_per_V": 1.19, "light_polarised_for_that_d": "along c", "d_pm_per_V": {"d33": 1.19, "d31": -0.6}, "refractive_indices_for_light_polarised": {"across c": 2.046, "along c": 2.031}, "miller_ratio_pm_per_V": 0.021}, "structure": {"cell": {"a": 5.719, "c": 11.507}, "sites": [["Sc", "2a", 0, 0, 0], ["Sc", "4b", "1/3", "2/3", 0.0386], ["Ga", "6c", 0.3339, 0, 0.2731], ["O", "2a", 0, 0, 0.2988], ["O", "4b", "1/3", "2/3", 0.2519], ["O", "6c", 0.306, 0, 0.106], ["O", "6c", 0.3611, 0, 0.438]], "relaxed_in": "r²SCAN", "starting_structure": "a calculated one from the Materials Project"}, "ground_state": {"method": "r²SCAN", "program": "dft", "energy_above_hull_meV_per_atom": 0, "magnetic_order": "none"}, "run_times": {"this_property": ["r²SCAN DFPT Raman tensors and χ⁽²⁾ with their ground state (30 atoms, 18 k-points, 32-point k-mesh for the density and further k-points of its own for the field's response): 96 s on 16 vCPUs (AMD EPYC)."]}}